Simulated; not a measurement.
{"film": "amorphous Ga–Zn oxide (Ga:Zn = 2:1)", "defect": "one added H", "series": "Added H atoms in amorphous Ga–Zn oxide (Ga:Zn = 2:1), from site to site", "method": "Plane-wave PAW DFT in our DFT code, at the one k-point (¼, ¼, ¼) and at the film's own fixed lattice. r²SCAN found the structures, with the middle of a smooth cutoff at 330 eV in the searches and then at 540 eV. HSE06, DD-PBE0 and HISS are single points at those structures, at 510 eV. DD-PBE0 has 1/ε∞ = 0.313 of exact exchange, by the film's calculated ε∞, and HISS is a double range-separated hybrid. An even number of electrons was relaxed without spin, and then tested for a lower magnetic state in r²SCAN, but in the hybrids only at saddles with a narrow gap. \"HSE06, relaxed\" is no single point, but has each structure converged again in HSE06. At each charge DFT relaxed starting structures about the site, and for a full shell that stayed there a learned potential proposed more. The lowest form at the site was taken, which needn't be the lowest in the cell. Where hops were searched, it then settled, step by step, into any lower minimum that it reaches with its electrons kept, either over less than 0.2 eV or, if that minimum is no hop away, by a way no higher than its lowest hop. Values are for the settled form unless they say otherwise. H was searched throughout one sphere, of radius 3.5 Å about an O, so its forms lie at different places. At +1 it's a hydroxyl. At −1 it was searched as H⁻ on metal, and separately as a hydroxyl beside two electrons that metals trap within 4.2 Å of the H, and a level takes the lower of those in each method unless it says otherwise. That second search mostly began by drawing two metals together as the O between them made way. It had no learned potential, hops or settling, so how fast its form arises is unknown, and charge 0 wasn't started from it. A formation energy has the Fermi level at the conduction edge, counts O from ½O₂ and H from ½H₂ at rest, and has Kumagai and Oba's correction for a charge's images. A level (q/q′) is the Fermi level at which those charges tie. Levels are counted from the same method's conduction edge in the perfect cell, with its atoms at rest, so a negative one is in the gap and a positive one in the band. That edge is at Γ, from a 2×2×2 mesh. Electrons that spread over more than a quarter of the atoms are the band's, and give no value. Atoms' shares and charges, lengths and harmonic wavenumbers are r²SCAN's. A free energy adds the ideal gas and three modes for each atom that comes or goes, and no other change in the film's vibrations or edges. To see whether the glass itself had relaxed, each full shell's form was undone, with any missing O put back in the best of up to 25 holes. A form one hop away wasn't, and may include such a gain. It's the end of one of the lowest few hops, and others may end lower. In, Ga and Zn count as bonded to O within 2.65, 2.35 and 2.5 Å, and to H within 2.45, 2.2 and 2.25. A bond to O is broken or made if it passes that by 0.15 Å on both sides. Coordinates are in Å from the O, the vacant site, the H or the middle of two H.", "film's_making": "The film is modelled by 8 cubic, periodic and stoichiometric cells of 168 atoms, with no surface and no hydrogen of their own. A learned potential cooled each from a melt, at 10 K/ps from 1,900 to 700 K, at no pressure. r²SCAN relaxed the cells to zero pressure, though a cube keeps a shear stress of about 1 GPa, and aged them: it put a vacancy (neutral, and +2) or a proton at each O, or a hydride beside each metal atom, relaxed, undid that and relaxed again, and kept any form that was over 0.04 eV lower with no O–O or metal–metal bond. A wider search can still find lower ones. A sputtered or ALD film isn't made so, and its structure may differ.", "known_errors": "At 34 sites r²SCAN's search was repeated with twice the effort and another seed. Of their 60 forms, 49 kept their energy within 0.05 eV. Seven came out lower, by up to 0.4 eV (about 30% of r²SCAN's gap), and four higher, by up to 0.75. Forms in five compositions were relaxed again in cells eight times as large, in r²SCAN at the lower cutoff and with no new search. Some bare vacancies then gave their electrons to the band, and fell by 0.4 to 1.5 eV (30% of r²SCAN's gap or more), so the small cell can hold forms that a film wouldn't. They were all three neutral ones whose filled level lay within 0.3 eV of the conduction edge, three of 13 from there to 0.7, and seven of nine at +1 within 0.6, but none of 13 deeper forms. With electrons kept at the defect, 39 levels moved by 0.05 eV (root mean square; 4% of that gap), and 81 formation energies by 0.06, but 20 others, in which more than five atoms move over 0.5 Å, by 0.18 (15%). At the same structures, 16 r²SCAN levels differed in VASP by 0.04 eV, and 40 formation energies by 0.07 (root mean squares; 3 and 5% of the gap). From each method's conduction edge, 29 levels lay on average 0.57 eV higher in r²SCAN than in the RPA with G₀W₀'s edge, and 0.40 higher in HSE06 (19 and 14% of G₀W₀'s gap). DD-PBE0's and HISS's differed from the RPA's by 2 and 5% of it (root mean squares), though their gaps are 17% wider. Those tests were made before the hydroxyl was searched at −1. With about twice the starts its energy stayed within 0.05 eV at 17 of 24 sites, fell at six, by up to 0.3 eV (about 25% of r²SCAN's gap), and rose at one, by 0.4. A site then also starts from the whole cell's other minima, which lowered about one in eight, by a median of 0.3 eV and up to 1.2. Others may be missed by as much. In cells eight times as large, 20 forms with two electrons trapped beside one H were relaxed again too. Five of the nine whose filled level lay over r²SCAN's conduction edge or within 0.3 eV of it gave them to the band, but none of 11 deeper ones. With their electrons kept, their levels moved by 0.05 eV (root mean square; 3% of r²SCAN's gap). With the hydroxyl, 13 r²SCAN levels differed in VASP by 0.02 eV (2% of the gap), and 11 lay on average 0.57 eV over the RPA's, HSE06's 0.36 over, DD-PBE0's 0.04 under and HISS's 0.06 over (19, 12, 1 and 2% of G₀W₀'s gap). The correction for images puts its whole charge at the H, which by a model of two point charges lowers its level by about 0.02 eV.", "lab_check": "We found no measured thermodynamic level or formation energy of this defect in an amorphous film, so those and their trends with composition are unchecked. r²SCAN and HSE06 make H a shallow donor in crystalline ZnO, In₂O₃ and β-Ga₂O₃, as H or muonium is observed to be, while DD-PBE0 and HISS put its (+1/−1) level 0.3 eV under β-Ga₂O₃'s conduction edge. In dense amorphous InGaZnO₄ each method makes the lowest H⁺ stabler than the lowest H⁻ up to the conduction edge, in all eight cells, and in HSE06 no neutral atom was stable at any of 58 sites, as measured carriers and muons imply. A hydroxyl beside two trapped electrons, which was searched after that check, is stabler than the cell's lowest H⁺ at the edge in one of them in DD-PBE0 and HISS, and in none in r²SCAN or HSE06. With no bar set, H⁻'s filled level there (at the 50 or so sites where it stood out from the valence band) was on average 27% shallower in HSE06 than a measured state that grows with H but may be OH's, and 3 to 6% deeper in HISS and DD-PBE0. Five of hydrogen's harmonic wavenumbers in crystalline ZnO and In₂O₃ were 5.3% from measured ones in r²SCAN (root mean square, with the stretches' anharmonicity taken out), which just misses our bar of 5%. HSE06's gap of amorphous InGaZnO₄ is 21% under measured ones, and DD-PBE0's and HISS's are 8 to 9% over.", "cell": {"atoms": "Ga48 Zn24 O96", "side_Å": 12.8, "film's_density_g/cm³": 5.08}, "site": "cell 4, site 104, an O that was chosen at random, apart from its cell's others", "cell's_gap_eV": {"r²SCAN": 1.93, "HSE06": 3.16, "DD-PBE0": 4.5, "HISS": 4.12, "HSE06, relaxed": 3.23}, "calculated_static_permittivity_in_the_correction": 10.4, "charges": [{"charge": "+1", "starting_structures": "55, of which 19 went to another place or bonding", "hydrogen_is": "a hydroxyl", "hydrogen": [{"nearest_O_Å": 1.015, "next_O_Å": 1.61, "between_those_O_Å": 2.62, "nearest_O's_metals": "Ga at 1.88 Å (4 O), Ga at 1.88 Å (4 O)", "Bader_charge_e": 0.65}], "from_the_chosen_site_Å": 1.04, "film's_change": {"furthest_move": "Zn by 1.38 Å", "move_over_0.5_Å": "2 Zn and 1 O", "bonds_broken": "1 Zn–O", "bonds_made": "2 Zn–O"}, "atoms_within_3.5_Å_xyz": "H 0.00 0.00 0.00; O -0.04 -0.11 -1.01; O -0.08 0.42 1.56; Ga -1.34 1.00 -1.77; Ga 1.42 -0.81 -1.97; Zn 1.14 -0.98 2.09; Ga 0.50 2.14 1.43; O 2.42 -0.74 0.69; O -0.87 2.54 0.14; O -2.86 0.79 -0.70; O -2.45 -1.32 1.25; O 2.12 2.14 0.58; Zn -1.68 0.03 2.67; Ga 3.13 0.76 -0.08; O 0.20 -2.70 1.75; Ga -2.58 2.06 0.64", "H's_wavenumbers_cm⁻¹": [2759, 1257, 960], "formation_energy_eV": {"r²SCAN": -0.39, "HSE06": -0.08, "DD-PBE0": 0.5, "HISS": 0.35, "HSE06, relaxed": -0.06}, "of_which_the_images'_correction_in_r²SCAN_eV": 0.15, "a_lower_form_one_hop_away": {"hop": "the proton moves to another O", "barrier_in_r²SCAN_eV": 0.87, "formation_energy_eV": {"r²SCAN": -0.77, "HSE06": -0.51, "DD-PBE0": 0.06, "HISS": -0.1, "HSE06, relaxed": -0.47}}}, {"charge": "0", "searched_without": "any start from the hydroxyl beside trapped electrons, which with one electron may be a form too, and the lowest", "starting_structures": "2, of which 1 trapped their charge elsewhere in the film and 1 gave electrons to the conduction band", "no_form": "r²SCAN found none here, and the hybrids weren't tried."}, {"charge": "−1", "searched_as": "H⁻ on metal", "starting_structures": "45, of which 7 went to another place or bonding and 3 gave electrons to the conduction band", "hydrogen_is": "H on metal", "hydrogen": [{"nearest_O_Å": 2.579, "its_metals": "Ga at 1.56 Å (3 O)", "Bader_charge_e": -0.4}], "from_the_chosen_site_Å": 2.61, "film's_change": {"furthest_move": "Ga by 1.33 Å", "move_over_0.5_Å": "1 Ga and 2 O", "bonds_broken": "1 Ga–O", "bonds_made": "1 Zn–O"}, "atoms_within_3.5_Å_xyz": "H 0.00 0.00 0.00; Ga 0.92 -0.69 -1.05; O -2.34 0.78 -0.76; Ga -0.70 -0.32 2.60; O 0.79 -2.50 -0.82; O 2.65 0.02 -0.81; O 1.19 2.50 0.13; O 0.31 -0.17 -2.77; O 1.14 -0.13 2.58; O -1.26 -1.95 1.81; Zn -1.34 1.06 -2.43; Zn 1.53 1.69 1.96; O -1.51 1.25 2.29; Ga -2.45 1.69 0.79; Zn 0.31 -2.96 0.96; Ga 2.53 1.84 -0.94", "H's_wavenumbers_cm⁻¹": [1931, 665, 639], "highest_filled_Kohn–Sham_level_with_over_8%_on_H,_where_near_or_over_the_valence_edge_eV": {"r²SCAN": -1.82, "HSE06": -2.89, "DD-PBE0": -4.2, "HISS": -3.78, "HSE06, relaxed": -2.9}, "formation_energy_eV": {"r²SCAN": 0.82, "HSE06": 0.62, "DD-PBE0": 0.07, "HISS": 0.26, "HSE06, relaxed": 0.59}, "of_which_the_images'_correction_in_r²SCAN_eV": 0.11, "a_lower_form_one_hop_away": {"hop": "H moves among the metals", "barrier_in_r²SCAN_eV": 1.01, "formation_energy_eV": {"r²SCAN": 0.41, "HSE06": 0.21, "DD-PBE0": -0.35, "HISS": -0.17, "HSE06, relaxed": 0.18}, "notes": ["This site's list of hops leaves it out, as its search keeps only one for each place and each highest saddle.", "As an exception, this one was undone too, in r²SCAN at the lower cutoff, which showed no gain of the film's own of over 0.05 eV."]}, "to_add_for_a_free_energy_eV": {"for its H, against 0.05 bar of H₂": {"100 °C": 0.31}}}, {"charge": "−1", "searched_as": "a hydroxyl beside two trapped electrons", "starting_structures": "85, of which 23 went to another place or bonding, 7 gave electrons to the conduction band and 5 trapped their charge elsewhere in the film", "hydrogen_is": "a hydroxyl", "hydrogen": [{"nearest_O_Å": 0.966, "next_O_Å": 2.1, "between_those_O_Å": 2.62, "nearest_O's_metals": "Ga at 1.91 Å (3 O), Zn at 1.98 Å (4 O)", "Bader_charge_e": 0.57}], "trapped_electrons": {"of_the_highest_filled_level": "Ga with 3 O has 23% (and gains 0.71 e), Ga with 3 O has 17% (and gains 0.47 e)", "closest_of_those_metals": "Ga–Ga at 2.52 Å, against 3.17 in the perfect film"}, "from_the_chosen_site_Å": 3.07, "film's_change": {"furthest_move": "O by 1.73 Å", "move_over_0.5_Å": "1 O and 1 Ga", "bonds_broken": "2 Ga–O", "bonds_made": "1 Zn–O"}, "atoms_within_3.5_Å_xyz": "H 0.00 0.00 0.00; O 0.45 0.21 -0.83; O -1.90 0.88 0.12; Zn -0.98 1.37 -1.57; Ga 1.97 -0.89 -1.20; O 1.42 -2.39 -0.23; Ga -1.96 1.82 1.64; O -0.66 -1.84 2.50; O 1.66 2.53 0.95; O 3.20 0.03 -0.07; Zn 0.98 -2.80 1.58; Ga -0.16 -0.24 3.38; O -0.13 3.13 -1.34; Zn -3.43 -0.08 -0.44; O -0.95 1.33 3.06", "H's_wavenumbers_cm⁻¹": [3720, 941, 558], "trapped_electrons'_Kohn–Sham_level_eV": {"r²SCAN": -1.2, "HSE06": -1.99, "DD-PBE0": -3.18, "HISS": -2.64, "HSE06, relaxed": -2.04}, "formation_energy_eV": {"r²SCAN": 0.91, "HSE06": 0.66, "DD-PBE0": 0.14, "HISS": 0.4, "HSE06, relaxed": 0.61}, "of_which_the_images'_correction_in_r²SCAN_eV": 0.12, "to_add_for_a_free_energy_eV": {"for its H, against 0.05 bar of H₂": {"100 °C": 0.44}}, "relaxed_at_+1,_in_r²SCAN_at_the_lower_cutoff": {"over_the_form_given_at_+1_eV": 0.24, "film's_furthest_atom_from_its_first_place_Å": 0.38}}], "level_(+1/−1)_from_the_conduction_edge_eV": {"r²SCAN": 0.6, "HSE06": 0.35, "DD-PBE0": -0.21, "HISS": -0.04, "HSE06, relaxed": 0.33}, "that_level_with_each_form_at_−1_eV": {"searched as H⁻ on metal": {"r²SCAN": 0.6, "HSE06": 0.35, "DD-PBE0": -0.21, "HISS": -0.04, "HSE06, relaxed": 0.33}, "searched as a hydroxyl beside two trapped electrons": {"r²SCAN": 0.65, "HSE06": 0.37, "DD-PBE0": -0.18, "HISS": 0.02, "HSE06, relaxed": 0.33}}, "that_level_with_the_lower_forms_one_hop_away_eV": {"r²SCAN": 0.59, "HSE06": 0.36, "DD-PBE0": -0.2, "HISS": -0.03, "HSE06, relaxed": 0.33}, "stable_charge_at_the_conduction_edge,_before_any_hop": {"r²SCAN": "+1", "HSE06": "+1", "DD-PBE0": "−1", "HISS": "−1", "HSE06, relaxed": "+1"}, "those_methods_agree_on_it": false, "note_on_the_runs": "A run of rough relaxations has up to four, with the time of all and the steps of the longest.", "run_times": ["rough r²SCAN relaxations of a search, in our DFT code, 53 runs (168 to 169 atoms): 107 to 1,757 s each on 4 vCPUs (AMD EPYC, Intel Xeon).", "relaxations with a learned potential, and not DFT, 2 runs (169 atoms): 7 to 9 s each on one shared H100.", "r²SCAN relaxation and single point, in our DFT code, 3 runs (169 atoms): 180 to 329 s each on 8 vCPUs (AMD EPYC, Intel Xeon).", "single points in HSE06, DD-PBE0, HISS, with the search for lower states, in our DFT code, 4 runs (169 atoms): 39 to 67 s each on one H100.", "HSE06 relaxation and single point, in our DFT code, 4 runs (169 atoms): 24 to 41 s each on one H100.", "r²SCAN force constants by finite differences, in our DFT code, 3 runs (169 atoms): 331 to 822 s each on 8 vCPUs (AMD EPYC 9755, Intel Xeon).", "the molecule H₂ in each method, in our DFT code (2 atoms): 56 s on one H200.", "rough r²SCAN relaxations of a search, in our DFT code, 2 runs (168 to 169 atoms): 15 to 17 s each on one H100.", "r²SCAN relaxation and single point, in our DFT code (169 atoms): 17 s on one H100.", "r²SCAN saddle search and single point, in our DFT code (169 atoms): 416 s on 8 vCPUs (Intel Xeon).", "rough r²SCAN relaxations of a search, in our DFT code (168 atoms): 7 s on one H200.", "r²SCAN relaxation and single point, in our DFT code (168 atoms): 10 s on one H200.", "single points in HSE06, DD-PBE0, HISS, with the search for lower states, in our DFT code (168 atoms): 38 s on one H200.", "HSE06 relaxation and single point, in our DFT code (168 atoms): 18 s on one H200.", "single points in r²SCAN, HSE06, DD-PBE0, HISS, with the search for lower states, in our DFT code (168 atoms): 110 s on one H200.", "single points in HSE06, with the search for lower states, in our DFT code (168 atoms): 33 s on one H200."]}